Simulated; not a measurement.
{"formula": "ScZr2Al2", "space_group": "P4/mbm", "property": "magnetic moments under pressure", "method": {"name": "r²SCAN, from cells of slightly less and more volume with the shape and atoms relaxed, at 0 K", "program": "dft", "known_error": "In our tests of r²SCAN on three strongly magnetic metals, the net moment's fall with pressure was within 12% of the measured one in two of them, but three times too small in YFe₂, and in 29 crystals whose d ln m/d ln V was 1 or more, another meta-GGA found no magnetic order in half, and typically differed by a factor of two in the rest."}, "caution": "Some of these results are doubtful; see the notes after them.", "structure": {"cell": {"a": 7.689, "c": 3.518}, "sites": [["Sc", "2a", 0, 0, 0], ["Zr", "4h", 0.1758, 0.6758, 0.5], ["Al", "4g", 0.3788, 0.8788, 0]], "relaxed_in": "r²SCAN", "starting_structure": "a calculated one from the Alexandria database"}, "values": {"log_moment_slope_with_log_volume": null, "hydrostatic_bulk_modulus_GPa": 97.9}, "ground_state": {"method": "r²SCAN", "program": "dft", "energy_above_hull_meV_per_atom": 61, "magnetic_order": "ferromagnetic", "kind_of_order_is_decided_in_this_method": false}, "notes_on_the_results": {"notes": ["With 2% less and more volume (steps of 0.02 in ln V), and the shape and atoms relaxed, in the same magnetic order, the pressure changes by +2.01 and −1.90 GPa, which is a bulk modulus of 97.9 GPa. Each 1% of volume changes a by 0.31% and c by 0.39%.", "The integral of the spin density's size, which is 0.13 μB per atom, changes by −37.32% when squeezed and by +17.76% when stretched. Those make no single slope, as where the spin state changes. The squeezed side alone gives a d ln m/d ln V of 18.66 and the stretched side 8.88, and neither counts as a result.", "Its elastic constants didn't settle whether the structure is mechanically stable, and these results are for it with its symmetry kept.", "The remaining notes are on the crystal's structure and ground state.", "The magnetic order is undecided, since the lowest states are too close to rank with confidence. DFT often gives a metal weak moments that the real one lacks, so this one's may not be real."]}, "run_times": {"this_property": ["r²SCAN relaxation in a fixed cell, 7 runs (10 atoms, 448 k-points, spin-polarised): from 15 s (2 steps) to 30 s (3 steps) on 16 vCPUs, summing to 2.4 min."]}}